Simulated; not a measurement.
{"formula": "Na4CuPd3O8", "space_group": "C2/m", "property": "refractive index and optical absorption", "method": {"name": "r²SCAN by independent particles, moved to HSE06's gap, without excitons, local fields, phonons or spin–orbit coupling", "program": "dft", "known_error": "We have no test on magnets, and in our tests on 54 other crystals with direct gaps over 1.2 eV, it missed the refractive index measured below the gap by 3% on average."}, "notes": ["The onsets share the error of HSE06's gap. In our tests on nine magnetic oxides of copper, HSE06's gap was always wider than the measured one, by 1.4 eV on average.", "The remaining notes are on the crystal's structure and ground state.", "r²SCAN binds monovalent Cu in oxides too weakly against divalent Cu and the metal, by about 0.1 eV for each Cu atom in our test against measurement. So it makes Cu₂O unstable against CuO and Cu, though the real one is stable.", "r²SCAN can choose the wrong magnetic order, or give one to a crystal that really has none."], "caution": "Some of these results are doubtful; see the notes after them.", "structure": {"cell": {"a": 11.608, "b": 5.972, "c": 6.036, "beta": 118.28}, "sites": [["Na", "2a", 0, 0, 0], ["Na", "2b", 0, 0.5, 0], ["Na", "4f", 0.25, 0.25, 0.5], ["Cu", "2c", 0, 0, 0.5], ["Pd", "2d", 0, 0.5, 0.5], ["Pd", "4e", 0.25, 0.25, 0], ["O", "4i", 0.2187, 0, 0.1887], ["O", "4i", 0.2763, 0, 0.8047], ["O", "8j", 0.0541, 0.2442, 0.7484]], "relaxed_in": "r²SCAN", "starting_structure": "a calculated one from the Alexandria database"}, "values": {"refractive_index_at_long_wavelengths": 2.42, "electronic_permittivity": 5.88, "refractive_index_at_589_nm": 2.67, "refractive_index_at_589_nm_by_polarisation": {"at 29° from a": 2.27, "along b": 2.7, "at 58° from c": 2.98}, "birefringence_at_long_wavelengths": 0.471, "birefringence_at_589_nm": 0.715, "abbe_number": null, "onset_of_direct_absorption_at_1_per_μm_eV": 2.61, "onset_above_band_gap_eV": 0.37, "onset_of_direct_absorption_at_10_per_μm_eV": 2.91, "direct_absorption_at_589_nm_per_μm": 0, "efficiency_of_an_ideal_solar_cell_0.5_μm_thick_by_direct_absorption_percent": 8.9}, "ground_state": {"method": "r²SCAN", "program": "dft", "energy_above_hull_meV_per_atom": 32, "magnetic_order": "antiferromagnetic"}, "notes_on_the_results": {"notes": ["Every transition is moved up by 1.33 eV, which makes the least direct gap 2.50 eV, as in HSE06. The band gap in HSE06 is 2.24 eV, and without phonons nothing is absorbed between the two. The calculated cell, of 32 atoms, is nearly 4 copies of a smaller one, whose bands it folds together, so the least direct gap here may be an indirect gap of that smaller cell.", "The transition across r²SCAN's least direct gap is forbidden or nearly so: its Kane energy 2|p|²/m is under 0.01 eV. The first transition at that point whose mean Kane energy is 1 eV or more lies 2.45 eV higher.", "Some polarisation reaches 1 per μm at 2.59 eV, and at 2.70 eV all of them do, a spread of 0.11 eV. The first polarisation lies at 20° from b and the last at 16° from a, 82° apart.", "Up to 10 eV, the mean ε₂, smoothed by 0.1 eV, has peaks of 6.1 at 3.4 eV, 5.8 at 4.4 eV, 7.6 at 5.5 eV and 4.9 at 6.9 eV.", "The mean index rises by 0.3294 from 656 to 486 nm, for an Abbe number of 5.1, which doesn't count, since the crystal absorbs at or near those wavelengths.", "Sunlight (AM1.5G) offers 10.0 mA/cm² above the band gap of 2.24 eV, of which a film 500 nm thick on a mirror, with no reflection at its front, absorbs 5.0 by direct transitions. With only the radiative loss of a perfect absorber with that gap, a film's efficiency would be 8.9%. That is as uncertain as the absorption near the edge.", "The shift exceeds the gap that it corrects, so the strength of the absorption near the edge is uncertain. Where that absorption is strong, the index is uncertain too, even at long wavelengths. In a magnet one shift for all transitions is crude, and those within an ion's own shell, which colour many such crystals, are missing.", "The remaining notes are on the crystal's structure and ground state.", "Without a U, the gap in r²SCAN of a compound with moments on an open d shell can be several times too narrow."]}, "run_times": {"this_property": ["HSE06 single point with band energies (32 atoms, 24 k-points, bands at 4 k-points, spin-polarised): 3.6 min on 16 vCPUs (Intel Xeon).", "r²SCAN single point with independent-particle optics (32 atoms, 120 k-points, 272 bands, k·p interpolation between the k-points, spin-polarised): 7.9 min on 16 vCPUs (Intel Xeon).", "r²SCAN single point with independent-particle optics (32 atoms, 120 k-points, 1 k-point for the optics, 70 empty bands, spin-polarised): 2.0 min on 16 vCPUs (Intel Xeon).", "Together these used 3.6 vCPU-hours."]}}